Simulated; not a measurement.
{"reaction": "AsH2(nPr) → AsH3 + propene", "what": "β-Hydride elimination from nPr in propylarsine, in the gas", "ligands": {"nPr": "propyl"}, "about": "Each species is calculated as one uncharged molecule in vacuum, in its lowest form found, whatever its form in a real solid, liquid or vapour. Molecules are chosen to fill series, and some have never been made.", "series": ["β-Hydride elimination from nPr in MH2(nPr), in the gas", "β-Hydride elimination from X in AsH2X, in the gas"], "method": {"program": "The DFT code, in Gaussian basis sets, with all electrons and scalar relativity (X2C).", "structures": "Shapes, conformers and spins were searched with the learned potential OrbMol-v2. The lowest few of each spin were then relaxed in PBE0-D3(BJ), which also gave the harmonic vibrations. That used x2c-TZVPPall on C and H, and the energies' basis on other atoms.", "energies": "Single points on those structures, each with a search for lower electronic states, in x2c-TZVPPall (quadruple zeta from K on) with added diffuse functions, and with no counterpoise correction. Open shells are unrestricted, and so is a singlet where that lowers it. Each species has the spin that is lowest in ωB97M-V, which is the main method. ωB97M(2) is a double hybrid.", "CCSD(T)": "On restricted Hartree–Fock orbitals, in x2c-TZVPPall, plus MP2's change on going to x2c-QZVPPall with added diffuse functions. Hf to Hg instead have cc-pwCVTZ-PP and cc-pwCVQZ-PP, with core potentials. The valence is correlated, with any shells just under it, and the rest is frozen. It isn't extrapolated to a complete basis.", "thermal_terms": "An ideal gas at 1 bar, of rigid rotors with PBE0-D3(BJ)'s unscaled harmonic vibrations. The entropy of modes under about 100 cm⁻¹ is damped by Grimme's formula. Only one conformer counts, so entropies and free energies of floppy molecules are rough. All the methods share these terms, and the spin–orbit shift.", "charges_and_bond_orders": "Intrinsic charges and spin populations come from the DFT code's own form of intrinsic atomic orbitals, and bond orders are Wiberg–Mayer indices in similar orbitals.", "spin_orbit_coupling": "Only degenerate radicals' first-order lowering is counted, from their PBE0 orbitals, or for a free atom from the DFT code's built-in PBE atom."}, "check_against_measurements": "This kind of step is unchecked, as the check had no such case. On 16 measured enthalpies of reductive elimination (of H2, CH4, SiH4 or a halogen, mostly from groups 13 and 14), ωB97M-V is off by a mean of 11 kJ/mol (3.7%), and passes the marks that were set beforehand.", "check_of_the_search": "Of 139 random reactions that were searched again, with 2.5 times the effort and other random starts, 0 of 263 species and 2 of 32 saddles came out over 4 kJ/mol lower. The largest fall in a barrier was 41 kJ/mol (13%). The reaction enthalpies moved by a mean of 0.1 kJ/mol (0.04%). That leaves out 1 whose repeat hadn't ended.", "products_less_reactants": {"enthalpy_at_298_K_kJ_per_mol": {"ωB97M-V": 86.2, "PBE0-D3(BJ)": 98.1, "r²SCAN-D4": 88.4, "ωB97M(2)": 89.9, "CCSD(T)": 86.0}, "agreement": "The 5 values agree on its sign. They span 12 kJ/mol, or 14% of ωB97M-V's.", "its_parts_kJ_per_mol": {"ωB97M-V electronic energy": 103.6, "spin–orbit shift": 0.0, "PBE0-D3(BJ) zero-point energy": -21.3, "heating to 298 K": 4.0}, "PBE0-D3(BJ)_entropy_at_298_K_J_per_mol_K": 154, "ωB97M-V_Gibbs_energy_at_1_bar_kJ_per_mol": {"298 K": 40, "500 K": 9, "700 K": -23}, "D3(BJ)_dispersion's_part_of_PBE0's_value_kJ_per_mol": 8.9}, "barrier": {"path": "One step, in the reactant's spin, in which a hydrogen moves from the ligand's β carbon to the centre, through a four-membered ring. No other mechanism was searched, and one may be faster.", "search": "It's the lowest found in 16 tries with the learned potential OrbMol-v2, refined in PBE0-D3(BJ). Only the potential's own saddle, which lies close by, was followed downhill to both sides.", "check_against_measurements": "This reaction counts as unchecked, as the check had too few cases like it. A check on 9 measured activation energies (of β-hydride elimination from alkyls of B, Al and Ga, and of the decay of SiH4, Si2H6 and GeH4) missed its marks, as only 5 gave a saddle in PBE0. With ωB97M-V added for such saddles, 9 of the same cases give one, and ωB97M-V is off by a mean of 10 kJ/mol (6.3%), and most on Si2H6, whose saddle lies under its products. Its changes between like molecules are 83% off, and too few are clear for a verdict.", "from_the_separate_reactants_to_the_saddle_without_tunnelling": {"enthalpy_at_298_K_kJ_per_mol": {"ωB97M-V": 273.0, "PBE0-D3(BJ)": 252.6, "r²SCAN-D4": 237.4, "ωB97M(2)": 273.6, "CCSD(T)": 257.6}, "agreement": "The 5 values agree on its sign. They span 36 kJ/mol, or 13% of ωB97M-V's.", "its_parts_kJ_per_mol": {"ωB97M-V electronic energy": 292.5, "spin–orbit shift": 0.0, "PBE0-D3(BJ) zero-point energy": -19.2, "heating to 298 K": -0.3}, "PBE0-D3(BJ)_entropy_at_298_K_J_per_mol_K": 3, "ωB97M-V_Gibbs_energy_at_1_bar_kJ_per_mol": {"298 K": 272, "500 K": 271, "700 K": 269}, "D3(BJ)_dispersion's_part_of_PBE0's_value_kJ_per_mol": -1.2}, "saddle_in_PBE0-D3(BJ)": {"imaginary_wavenumber_cm⁻¹": 1082, "breaking": [{"bond": "C–H", "length_Å": 1.348, "order": 0.46}, {"bond": "As–C", "length_Å": 2.667, "order": 0.58}], "forming": [{"bond": "As–H", "length_Å": 1.795, "order": 0.51}], "moving_hydrogen's_intrinsic_charge_e": 0.11, "centre's_intrinsic_charge_e": 0.02, "atoms_Å": "As 0.000 0.000 0.000; H -1.385 -0.523 0.325; H -0.430 1.430 0.464; C -1.648 -2.819 -1.648; C -0.230 -2.421 -1.315; C 0.277 -2.652 -0.035; H -2.018 -2.292 -2.528; H -1.714 -3.892 -1.844; H -2.315 -2.591 -0.814; H 0.491 -2.532 -2.126; H -0.279 -1.077 -1.409; H 1.340 -2.698 0.153; H -0.377 -2.925 0.784"}}, "rates": {"method": "Transition-state theory for this one path, with no tunnelling or recrossing. It's capped where the step or its reverse would outrun the collisions of hard spheres 5 Å across. It's the forward rate alone, in the high-pressure limit, so a small molecule at a reactor's pressure can be far slower, and a surface far faster. The rates aren't checked against measurements, and an error of 10 kJ/mol changes one 8-fold at 300 °C. The methods share their entropies, whose error can be tenfold too, and isn't in the spread.", "200 °C": {"log10_of_the_rate_per_s": {"ωB97M-V": -16.9, "PBE0-D3(BJ)": -14.7, "r²SCAN-D4": -13.0, "ωB97M(2)": -17.0, "CCSD(T)": -15.2}, "spread_across_methods_in_powers_of_ten": 4.0, "in_ωB97M-V": {"set_by": "the saddle", "ΔH_kJ_per_mol": 273, "log10_of_the_prefactor_of_exp(−ΔH/RT)_per_s": 13.3}}, "300 °C": {"log10_of_the_rate_per_s": {"ωB97M-V": -11.5, "PBE0-D3(BJ)": -9.7, "r²SCAN-D4": -8.3, "ωB97M(2)": -11.6, "CCSD(T)": -10.1}, "spread_across_methods_in_powers_of_ten": 3.3, "in_ωB97M-V": {"set_by": "the saddle", "ΔH_kJ_per_mol": 274, "log10_of_the_prefactor_of_exp(−ΔH/RT)_per_s": 13.4}}, "400 °C": {"log10_of_the_rate_per_s": {"ωB97M-V": -7.8, "PBE0-D3(BJ)": -6.2, "r²SCAN-D4": -5.0, "ωB97M(2)": -7.8, "CCSD(T)": -6.6}, "spread_across_methods_in_powers_of_ten": 2.8, "in_ωB97M-V": {"set_by": "the saddle", "ΔH_kJ_per_mol": 274, "log10_of_the_prefactor_of_exp(−ΔH/RT)_per_s": 13.5}}}, "species": [{"species": "AsH2(nPr)", "name": "propylarsine", "formula": "C3H9As", "spin": "singlet", "starts_relaxed": {"by the learned potential": 32, "by DFT, until clearly higher": 3}, "in_PBE0-D3(BJ)": {"bonds_to_the_centre": [{"ligand": "H", "count": 2, "distances_Å": {"As–H": 1.522}, "bond_order": 0.98, "relaxed_force_constant_N_per_m": 277, "ligand's_intrinsic_charge_e": -0.03}, {"ligand": "nPr", "count": 1, "distances_Å": {"As–C": 1.973}, "bond_order": 0.99, "relaxed_force_constant_N_per_m": 234, "ligand's_intrinsic_charge_e": -0.13}], "angles_degrees": {"C–As–H": [95], "H–As–H": [92]}, "centre's_charge_e": {"intrinsic": 0.2, "Bader": 0.81}, "dipole_moment_D": 1.1, "highest_filled_level_eV": -7.15, "orbital_gap_eV": 6.85, "zero_point_energy_kJ_per_mol": 288.0, "entropy_at_298_K_J_per_mol_K": 333, "strongest_harmonic_infrared_bands_[cm⁻¹,km/mol]": [[2173, 97], [2185, 117], [3041, 30], [3054, 31], [3118, 79]], "atoms_Å": "As 0.000 0.000 0.000; H 0.460 -0.166 -1.441; H -1.076 0.994 -0.411; C -2.985 -2.955 -1.129; C -2.103 -1.718 -1.210; C -1.192 -1.573 -0.007; H -3.631 -3.041 -2.004; H -2.382 -3.864 -1.069; H -3.625 -2.924 -0.244; H -1.496 -1.755 -2.120; H -2.727 -0.824 -1.301; H -0.538 -2.443 0.095; H -1.773 -1.511 0.918"}}, {"species": "AsH3", "name": "arsine", "formula": "H3As", "spin": "singlet", "starts_relaxed": {"by the learned potential": 16, "by DFT, until clearly higher": 3}, "in_PBE0-D3(BJ)": {"bonds_to_the_centre": [{"ligand": "H", "count": 3, "distances_Å": {"As–H": 1.518}, "bond_order": 1.0, "relaxed_force_constant_N_per_m": 284, "ligand's_intrinsic_charge_e": -0.01}], "angles_degrees": {"H–As–H": [92]}, "centre's_charge_e": {"intrinsic": 0.03, "Bader": 0.8}, "dipole_moment_D": 0.23, "highest_filled_level_eV": -7.91, "orbital_gap_eV": 7.56, "zero_point_energy_kJ_per_mol": 57.3, "entropy_at_298_K_J_per_mol_K": 223, "strongest_harmonic_infrared_bands_[cm⁻¹,km/mol]": [[924, 24], [1016, 21], [2198, 75], [2213, 201]], "atoms_Å": "As 0.000 0.000 0.000; H -1.062 0.108 -1.080; H -0.704 1.030 0.864; H 0.853 1.067 -0.663"}}, {"species": "propene", "name": "propene", "formula": "C3H6", "smiles": "C=CC", "spin": "singlet"}], "run_times": ["search over shapes, conformers and spins, with the learned potential OrbMol-v2, 3 runs (4 to 13 atoms): 14 to 72 s each on 4 vCPUs (AMD EPYC).", "PBE0-D3(BJ) relaxations and vibrations, in the DFT code, 3 runs (4 to 13 atoms): 12 to 159 s each on 4 vCPUs (AMD EPYC).", "single points in four functionals, with PBE0's charges and bond orders, in the DFT code, 4 runs (4 to 13 atoms): 10 to 175 s each on 4 vCPUs (AMD EPYC).", "CCSD(T) in a triple-zeta basis, and MP2 in a quadruple-zeta one, in the DFT code, 2 runs (13 atoms): 49 to 50 s each on 16 vCPUs (AMD EPYC).", "CCSD(T) in a triple-zeta basis, and MP2 in a quadruple-zeta one, in the DFT code (4 atoms): 5 s on 4 vCPUs (AMD EPYC).", "CCSD(T) in a triple-zeta basis, and MP2 in a quadruple-zeta one, in the DFT code (9 atoms): 7 s on 8 vCPUs (AMD EPYC).", "search for the saddle point, with the learned potential OrbMol-v2 (13 atoms): 176 s on 4 vCPUs (AMD EPYC).", "PBE0-D3(BJ) saddle search and vibrations, in the DFT code (13 atoms): 97 s on 4 vCPUs (AMD EPYC)."]}